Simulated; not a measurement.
{"formula": "CaPt2SnSi", "space_group": "P4/nmm", "property": "relaxed structure and formation energy", "method": {"name": "r²SCAN", "program": "our DFT code", "known_error": "On alloys and other crystals with few anions or none in our tests, it missed measured formation enthalpies by 0.05 eV per atom and volumes by 1.5% on average. Its competing phases and elements may have used any of our builds. Put on one zero, their energies agreed within 0.13 meV per atom in nine of ten, but about one magnetic run in fifty ended in another state."}, "notes": ["A learned potential took the relaxation's first steps, and DFT finished it. No distortion of lower symmetry was looked for, except any that an order of spins or orbitals brings, so the crystal may be unstable against one.", "The values with spin–orbit coupling rest on a further run, with no atom moved. All the others leave it out. In our tests on six compounds, our DFT code and VASP differed by 0.01 eV per atom on average in the coupling's effect on the formation energy.", "The hull is built from a list of measured and predicted phases of these elements, in the same method. Most of those were relaxed by a learned potential and then loosely by DFT, which in a few left the potential's cell as it was.", "In our tests the cohesive energies of 22 transition metals missed by 0.4 eV per atom on average, and a compound carries its elements' errors in proportion.", "The states at the Fermi level are averaged over about 0.1 eV.", "A label such as Pt1 counts that element's sites, in the structure's order.", "The formation energy is relative to fcc Ca, fcc Pt, grey Sn and diamond Si.", "Our list of phases has no other structure of this formula, so none was compared.", "r²SCAN puts grey tin, the reference for Sn, about 0.1 eV per atom too far below white tin, the metal (against the real difference in Mehl et al., arXiv:2010.07168). So a metal's formation energy can be about 0.1 eV too high for each Sn atom, as our fit to measured intermetallics also finds, with a wide scatter. That changes its energy above the hull only where elemental Sn is a competing phase."], "values": {"formation_energy_eV_per_atom": -0.928, "energy_above_hull_meV_per_atom": 0, "cohesive_energy_eV_per_atom": 5.2, "band_gap_eV": 0.0, "states_at_fermi_level_per_eV_per_atom": 0.4, "unenhanced_sommerfeld_coefficient_mJ_per_K2_per_mol_of_atoms": 0.95, "density_g_per_cm3": 9.8, "volume_Å3_per_atom": 19.55, "magnetic_order": "none", "formation_energy_with_spin_orbit_eV_per_atom": -0.903, "band_gap_with_spin_orbit_eV": 0.0, "states_at_fermi_level_with_spin_orbit_per_eV_per_atom": 0.4, "dimensions_of_bonding": 3, "is_polar": false, "nearest_neighbours_Å": {"Pt–Si": 2.33, "Pt–Sn": 2.75, "Ca–Pt": 3.25}, "neighbours": {"Ca": "8 Pt (4 at 3.25 and 4 at 3.26 Å), 4 Si at 3.31 Å and 4 Sn at 3.52 Å [1 more Si at 3.62 Å]", "Pt1": "4 Si at 2.47 Å, 4 Pt at 3.06 Å and 4 Ca at 3.26 Å", "Pt2": "1 Si at 2.33 Å, 4 Sn at 2.75 Å and 4 Ca at 3.25 Å", "Sn": "4 Pt at 2.75 Å, 4 Sn at 3.06 Å and 4 Ca at 3.52 Å [distorted cuboctahedron]", "Si": "5 Pt (1 at 2.33 and 4 at 2.47 Å) and 4 Ca at 3.31 Å [1 more Ca at 3.62 Å]"}, "shortest_distances_of_other_pairs_Å": {"Si–Si": 3.87}, "lowest_mixture_of_other_formulas": [{"formula": "CaPt2Si2", "space_group": "P4/nmm", "share_of_atoms": 0.5, "formation_energy_eV_per_atom": -1.013, "structure_is_by_analogy": true}, {"formula": "CaPtSn", "space_group": "Pnma", "share_of_atoms": 0.3, "formation_energy_eV_per_atom": -1.0, "structure_is_from": "the Materials Project"}, {"formula": "PtSn", "space_group": "P6_3/mmc", "share_of_atoms": 0.2, "formation_energy_eV_per_atom": -0.607, "structure_is_from": "the Materials Project"}], "energy_above_that_mixture_meV_per_atom": 0}, "structure": {"origin_choice": 2, "cell": {"a": 4.329, "c": 10.432}, "sites": [["Ca", "2c", 0.25, 0.25, 0.2336], ["Pt", "2a", 0.75, 0.25, 0], ["Pt", "2c", 0.25, 0.25, 0.6626], ["Sn", "2b", 0.75, 0.25, 0.5], ["Si", "2c", 0.25, 0.25, 0.8862]], "relaxed_in": "r²SCAN", "before_relaxation": {"source": "a calculated one from the Open Quantum Materials Database", "space_group": "P4/nmm", "origin_choice": 2, "cell": {"a": 4.367, "c": 10.484}, "sites": [["Ca", "2c", 0.25, 0.25, 0.2332], ["Pt", "2a", 0.75, 0.25, 0], ["Pt", "2c", 0.25, 0.25, 0.6637], ["Sn", "2b", 0.75, 0.25, 0.5], ["Si", "2c", 0.25, 0.25, 0.8872]]}}, "notes_on_the_results": {"notes": ["The relaxed crystal is itself among the listed phases, one from OQMD.", "No lower state came from starting with parallel or opposed spins."]}, "run_times": {"relaxation_and_ground_state": ["The learned potential PET-MAD, first guess at the structure, which DFT may not use (10 atoms): 11 s on 4 vCPUs (Intel Xeon).", "Our DFT code, r²SCAN single point, 9 runs (10 atoms): from 8 s (192 k-points, light settings) to 18 s (432 k-points) on 4 vCPUs (AMD EPYC), summing to 1.9 min.", "Our DFT code, r²SCAN single point, 3 runs (20 atoms, spin-polarised, light settings): from 13 s (98 k-points) to 18 s (96 k-points) on 16 vCPUs (AMD EPYC), summing to 48 s.", "Our DFT code, r²SCAN relaxation (10 atoms, 196 k-points, 11 steps): 44 s on 4 vCPUs (AMD EPYC).", "Our DFT code, r²SCAN relaxation (10 atoms, 432 k-points, 7 steps): 19 s on 16 vCPUs (AMD EPYC).", "Our DFT code, r²SCAN single point with band energies (10 atoms, 256 k-points, bands at 115 k-points): 12 s on 16 vCPUs (AMD EPYC).", "Our DFT code, r²SCAN single point with density of states (10 atoms, 147 k-points, 1,176-point k-mesh for the density of states): 8 s on 16 vCPUs (AMD EPYC).", "Our DFT code, r²SCAN+SOC single point with density of states (10 atoms, 147 k-points, 1,176-point k-mesh for the density of states): 28 s on 16 vCPUs (AMD EPYC).", "Together these used 42 vCPU-minutes."]}}